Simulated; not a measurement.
{"formula": "Li4ThSe4", "space_group": "C2/m", "property": "Bader charges", "method": {"name": "r²SCAN, with Bader's analysis of the density", "program": "our DFT code", "known_error": "In our tests on over 100 crystals, our DFT code's and VASP's mean charges of an element differed by 0.01 e in the median, and by about 0.3 e at most, in perchlorates, where our DFT code's match a calculation with all the electrons."}, "notes": ["Sites are numbered by element in the order of the structure's list, and are given only where an element's atoms differ by 0.05 e or more.", "A Bader charge is not an oxidation state: in a salt it's usually smaller, and in an alloy it also counts how the atoms share the space.", "Our own script averages the atoms' charges, and gives any maximum of the density on a bond between two like atoms of a non-metal or metalloid to those atoms.", "The values leave out spin–orbit coupling.", "The remaining notes are on the crystal's structure and ground state.", "The gap in r²SCAN is typically 20 to 30% too narrow, by our tests."], "structure": {"cell": {"a": 13.313, "b": 4.153, "c": 9.954, "beta": 125.91}, "sites": [["Li", "4i", 0.2046, 0, 0.811], ["Li", "4i", 0.3446, 0, 0.624], ["Th", "2a", 0, 0, 0], ["Se", "4i", 0.2408, 0, 0.313], ["Se", "4i", 0.4185, 0, 0.1226]], "relaxed_in": "r²SCAN", "starting_structure": "a calculated one from the Alexandria database"}, "values": {"mean_charges_e": {"Li": 0.89, "Th": 2.22, "Se": -1.45}, "charges_of_unlike_sites_e": {"Se1": -1.51, "Se2": -1.39}, "mean_basin_volumes_Å3": {"Li": 4.2, "Th": 21.5, "Se": 43.2}}, "ground_state": {"method": "r²SCAN", "program": "our DFT code", "energy_above_hull_meV_per_atom": 30, "magnetic_order": "none"}, "notes_on_the_results": {"notes": ["The basins leave out 5% of the cell, where the density is under 0.001 electrons per bohr³."]}, "run_times": {"this_property": ["Our DFT code, r²SCAN single point with Bader charges (9 atoms, 180 k-points): 18 s on 4 vCPUs (AMD EPYC)."]}}